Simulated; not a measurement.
{"formula": "CsLiThS3", "space_group": "Cmcm", "property": "effective masses", "method": {"name": "r²SCAN+rVV10 without spin–orbit coupling or phonons, as the bare bands' conductivity masses, averaged over each edge's carriers at 300 K", "program": "The DFT code and BoltzTraP2 26.3.1", "known_error": "We have no test on the bands of thorium, whose masses depend strongly on the functional."}, "notes": ["A carrier's mass is the harmonic mean over directions.", "The distance to the next band is the least at one k-point, among the states within 0.1 eV of the edge.", "In reality an actinide's 5f bands are much changed by spin–orbit coupling and by correlation, which are left out, so the figures for any edge that is made of them are only a rough guide.", "Coordinates of k are in the reciprocal axes of the conventional cell.", "The remaining notes are on the crystal's structure and ground state.", "The gap in r²SCAN+rVV10 is typically 20 to 30% too narrow, by our tests."], "structure": {"cell": {"a": 4.203, "b": 14.826, "c": 10.838}, "sites": [["Cs", "4c", 0, 0.2617, 0.25], ["Li", "4c", 0, 0.5407, 0.25], ["Th", "4a", 0, 0, 0], ["S", "4c", 0, 0.9544, 0.25], ["S", "8f", 0, 0.3824, 0.5534]], "relaxed_in": "r²SCAN+rVV10", "starting_structure": "a calculated one from the Open Quantum Materials Database"}, "values": {"electron_mass_mₑ": 1.0, "electron_masses_by_direction_mₑ": {"along c": 0.65, "along a": 0.75, "along b": 9.3}, "electron_density_of_states_mass_mₑ": 2.4, "effective_density_of_conduction_states_at_300_K_per_cm3": 9.6e+19, "conduction_bottom_at": "near k = (0.5, 0.01, 0)", "distance_to_the_next_conduction_band_eV": 0.25, "hole_mass_mₑ": 2.0, "hole_masses_by_direction_mₑ": {"along a": 1.4, "along b": 2.4, "along c": 2.7}, "hole_density_of_states_mass_mₑ": 3.1, "effective_density_of_valence_states_at_300_K_per_cm3": 1.3e+20, "valence_top_at": "near k = (0, 1, 0.12)", "distance_to_the_next_valence_band_eV": 0.0}, "ground_state": {"method": "r²SCAN+rVV10", "program": "dft", "energy_above_hull_meV_per_atom": 0, "magnetic_order": "none"}, "run_times": {"this_property": ["r²SCAN+rVV10 single point with band energies, 6 runs (12 atoms, 48 k-points): from 7 s (bands at 42 k-points) to 16 s (bands at 320 k-points) on 16 vCPUs (AMD EPYC), summing to 68 s.", "r²SCAN+rVV10 single point with band energies (12 atoms, 48 k-points, bands at 2 k-points): 9 s on 4 vCPUs (Intel Xeon).", "BoltzTraP2, band interpolation and Boltzmann transport (12 atoms, 8 bands, 647 irreducible k-points): 17 s on 4 vCPUs (AMD EPYC).", "Together these used 20 vCPU-minutes."]}}